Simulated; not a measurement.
{"formula": "Y2O3", "space_group": "Ia-3", "property": "effective masses", "method": {"name": "r²SCAN without spin–orbit coupling or phonons, as the bare bands' conductivity masses, averaged over each edge's carriers at 300 K", "program": "Our DFT code and BoltzTraP2 26.3.1"}, "notes": ["The distance to the next band is the least at one k-point, among the states within 0.1 eV of the edge.", "Coordinates of k are in the reciprocal axes of the conventional cell.", "The remaining notes are on the crystal's structure and ground state.", "The gap in r²SCAN is typically 20 to 30% too narrow, by our tests."], "caution": "Some of these results are doubtful; see the notes after them.", "structure": {"cell": {"a": 10.61}, "sites": [["Y", "8a", 0, 0, 0], ["Y", "24d", 0.2825, 0, 0.25], ["O", "48e", 0.0983, 0.1408, 0.6299]], "relaxed_in": "r²SCAN", "starting_structure": "a measured one from the Crystallography Open Database"}, "values": {"electron_mass_mₑ": 0.58, "electron_density_of_states_mass_mₑ": 0.56, "effective_density_of_conduction_states_at_300_K_per_cm3": 1.1e+19, "conduction_bottom_at": "Γ", "distance_to_the_next_conduction_band_eV": 0.47, "hole_mass_mₑ": 4.6, "hole_density_of_states_mass_mₑ": 13, "effective_density_of_valence_states_at_300_K_per_cm3": 1.1e+21, "valence_top_at": "near k = (0.53, 0, 0)", "distance_to_the_next_valence_band_eV": 0.0}, "ground_state": {"method": "r²SCAN", "program": "our DFT code", "energy_above_hull_meV_per_atom": 0, "magnetic_order": "none"}, "notes_on_the_results": {"notes": ["The remaining notes are on the crystal's structure and ground state.", "Only estimates put some other structures of this formula higher, so one may still be lower. They rest partly on a stored DFT result in ABINIT's r²SCAN, shifted by a fit to the scale of our DFT code's r²SCAN, and partly on structures that a learned potential relaxed, and DFT didn't."], "on_the_method": {"known_error": "We have no test on bands as narrow as its holes', whose masses depend strongly on the functional, and whose real carriers often hop as small polarons, while in our tests the electrons' masses of 12 semiconductors were 8% off HSE06's."}}, "run_times": {"this_property": ["Our DFT code, r²SCAN single point with band energies, 6 runs (40 atoms, 3×3×3 k-mesh): from 11 s (bands at 11 k-points) to 3.3 min (bands at 320 k-points) on 16 vCPUs, summing to 9.6 min.", "BoltzTraP2, band interpolation and Boltzmann transport (40 atoms, 15 bands, 267 irreducible k-points): 9 s on 4 vCPUs (Intel Xeon).", "Together these used 2.6 vCPU-hours."]}}